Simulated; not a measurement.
{"formula": "IrB", "space_group": "P4/nmm", "property": "plasma frequency and Fermi velocity", "method": {"name": "r²SCAN", "program": "The DFT code and BoltzTraP2 26.3.1", "known_error": "In our tests on 28 metals, its plasma frequencies missed the measured ones by 13% in the median and were mostly too high, most of all in the magnets Fe and FeSn, at 1.7 and 2.6 times the measured."}, "notes": ["BoltzTraP2 interpolated the bands from 405 irreducible k-points. The sums over the Fermi surface are at 300 K, without spin–orbit coupling. The plasma frequency is Drude's, unscreened. All electrons are taken to have one mean free path λ, which isn't calculated. Correlations that make electrons heavier are left out."], "structure": {"origin_choice": 2, "cell": {"a": 2.861, "c": 5.22}, "sites": [["Ir", "2c", 0.25, 0.25, 0.3011], ["B", "2a", 0.75, 0.25, 0]], "relaxed_in": "r²SCAN", "starting_structure": "a calculated one from the Alexandria database"}, "values": {"plasma_frequency_eV": 5.21, "rms_fermi_velocity_1e5_m_per_s": 6.21, "resistivity_times_mean_free_path_1e-16_ohm_m2": 11.6, "lowest_plasma_frequency_eV": 3.42, "highest_plasma_frequency_eV": 5.9, "resistivity_times_mean_free_path_along_best_axis_1e-16_ohm_m2": 9.16, "resistivity_times_mean_free_path_along_worst_axis_1e-16_ohm_m2": 25.3}, "ground_state": {"method": "r²SCAN", "program": "dft", "energy_above_hull_meV_per_atom": 44, "magnetic_order": "none"}, "notes_on_the_results": {"notes": ["The plasma frequency is 5.90 eV in the ab plane and 3.42 along c, with a root mean square of 5.21. On their own k-mesh, these sums have 0.29 states per eV and atom at the Fermi level.", "The resistivity times λ is 9.16 × 10⁻¹⁶ Ω m² in the ab plane and 25.3 along c, with a harmonic mean of 11.6.", "The remaining notes are on the crystal's structure and ground state.", "The crystal lies 44 meV per atom above another structure of this formula, one built by analogy with a form of CoB, in space group Cmcm."]}, "run_times": {"this_property": ["r²SCAN single point with band energies, 3 runs (4 atoms, 980 k-points): from 7 s (bands at 320 k-points) to 8 s (bands at 405 k-points) on 4 vCPUs (AMD EPYC), summing to 23 s.", "BoltzTraP2, band interpolation and Boltzmann transport, 2 runs (4 atoms, 5 bands): 11 s (405 irreducible k-points) and 12 s (160 irreducible k-points) on 4 vCPUs (AMD EPYC).", "Together these used 3.1 vCPU-minutes."]}}